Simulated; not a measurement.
{"formula": "Sr3MgIr2O9", "space_group": "P-3m1", "property": "altermagnetism and spin splitting", "method": {"name": "r²SCAN", "program": "dft", "known_error": "Its classing of a given order agreed with a second analysis for all 137 antiferromagnets in our tests, so it is as sure as the calculated order and structure."}, "notes": ["These values belong to the calculated collinear order, which may well not be the real one, and another order would have others.", "The values leave out spin–orbit coupling.", "The remaining notes are on the crystal's structure and ground state.", "Without a U, r²SCAN can turn an insulating oxide or halide with moments into a metal.", "The magnetic orders were compared without spin–orbit coupling, which is strong on Ir, and can change which is lowest.", "r²SCAN can give a metal moments that are too large, or that the real one lacks, and can choose the wrong order."], "caution": "The crystal's structure or ground state is in some doubt; see the notes after the results.", "values": {"is_altermagnet": false, "largest_spin_moment_within_a_sphere_μB": 0.79}, "structure": {"cell": {"a": 5.58, "c": 6.843}, "sites": [["Sr", "1a", 0, 0, 0], ["Sr", "2d", "1/3", "2/3", 0.3445], ["Mg", "1b", 0, 0, 0.5], ["Ir", "2d", "1/3", "2/3", 0.8324], ["O", "3e", 0.5, 0, 0], ["O", "6i", 0.1708, 0.8292, 0.6721]], "relaxed_in": "r²SCAN", "starting_structure": "a calculated one from the Alexandria database"}, "ground_state": {"method": "r²SCAN", "program": "dft", "energy_above_hull_meV_per_atom": 11, "magnetic_order": "antiferromagnetic"}, "notes_on_the_results": {"notes": ["In the calculated order, spins are parallel out to 3.95 Å, and opposed in 1/3 of the Ir–Ir pairs at 5.58 Å and in 2/5 at 6.84 Å. The real crystal's pattern can be another.", "It isn't an altermagnet, since a translation takes one spin's atoms to the other's, which makes the two spins' bands the same at every k-point. None of the orders that were searched is one.", "The remaining notes are on the crystal's structure and ground state.", "The Ir ions lie on a symmetry axis and, by a rough count from the net moment, may have their d level partly filled, and no run started from a Jahn–Teller distortion that alternates from ion to ion. So r²SCAN could have missed a gap that needs such a distortion, or an order of the orbitals or charges.", "Spin–orbit coupling takes the ground state's density of states at the Fermi level from 0.16 to 0.20 per eV per atom.", "By the formula's charges, its Ir has four 5d electrons, and in an octahedron spin–orbit coupling usually leaves such an ion with no moment (J = 0). So the real crystal may well have no moments on Ir, and no order of them. In our tests K₂OsBr₆ and Ba₂YIrO₆ kept their moments even with the coupling, though both are really non-magnetic (Warzanowski et al., doi:10.1103/PhysRevB.108.125120, 2023; and Hammerath et al., arXiv:1707.06027, 2017)."]}}